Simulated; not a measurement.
{"material": "Ni₃Sn₄ with Cu on 4 of 9 Ni sites and Zn on 1 of 12 Sn sites", "family": "alloyed compounds of solder joints and wire bonds", "design": {"compound": "Ni3Sn4", "pad_additive": "Cu", "pad_percent": 50, "solder_additive": "Zn", "solder_percent": 10}, "formula": "Ni5Cu4Sn11Zn", "started_from": "a measured structure of the plain compound (Jeitschko and Jaberg, Acta Crystallographica B 38, 598, 1982; Crystallography Open Database 2106093)", "space_group_of_that_start": "C2/m", "method": "r²SCAN, at 0 K, with the cell and atoms relaxed and without spin–orbit coupling", "check_against_measurements": {"summary": "For plain compounds the change of volume passed its check against diffraction, where differences between two missed by 1.6 percentage points (root mean square, 106 crystals), or 2.1 for those of Fe and Co (19). So did an additive's effect on it in alloys without Fe or Co, missing by 0.8 in 10 series. The heat was compared with calorimetry on 52 crystals, and on 11 additions, whose effects it missed by 3.7 kJ for each mole of atoms, against a bar of 2.5, and the energy above rivals is unchecked.", "properties": {"change of volume": {"bar": "missed, with an error in an additive's effect of 1.01 percentage points in alloys with Fe or Co, the only ones that missed, against a bar of 1 and 1.7 for predicting no change", "least_change_taken_as_resolved": "2.2 percentage points"}, "heat of reaction": {"bar": "missed, with an error in a change of 11 kJ for each mole of atoms, against a bar of 8 and 27 for predicting no change", "least_change_taken_as_resolved": "11.1 kJ/mol of atoms"}}}, "warnings": "The compound is in the lowest of the ordered structures that were tried, which isn't always the one that is known, and it may form only when hot or under pressure. Most measured compounds of Cu, Ni, Fe and Co give out more heat than is calculated, so a positive heat needn't mean that one doesn't form. The rivals are the elements and a list of binary compounds, calculated in the same way, with no solid solutions or ternary compounds. Phonons aren't tested.", "volume_change_on_forming_from_the_solid_elements_percent": -8.89, "heat_of_formation_kJ_per_mole_of_atoms": -13.19, "energy_above_its_rivals_kJ_per_mole_of_atoms": 2.48, "rivals_lowest_mixture_by_shares_of_the_atoms": {"Sn": 0.046, "Cu5Zn8": 0.077, "CuSn": 0.321, "Ni3Sn4": 0.556}, "largest_move_of_an_atom_on_relaxing_angstrom": 0.16, "largest_strain_of_the_cells_shape_percent": 1.1, "passes_the_test_of_stability": true, "test_of_stability": "On relaxing, no atom moves by over 0.6 Å and the cell's shape strains by at most 12%. The crystal also lies at most 5 kJ for each mole of atoms above its rivals, or, if the compound without additives already lies above its own rivals, at most 5 kJ more than that.", "volume_cubic_angstrom_per_atom": 18.048, "density_g_per_cm3": 8.407, "structure_before_relaxing": {"cell_angstrom": [[6.6407, 0.0, 0.0], [1.6323, 7.067, 0.0], [2.5025, 1.8031, 8.094]], "symbols": ["Ni", "Cu", "Cu", "Sn", "Sn", "Sn", "Sn", "Ni", "Cu", "Cu", "Sn", "Sn", "Sn", "Sn", "Ni", "Ni", "Ni", "Sn", "Zn", "Sn", "Sn"], "fractional_positions": [[0.0, 0.0, 0.0], [0.9901, 0.673, 0.8976], [0.34323, 0.99367, 0.43573], [0.63027, 0.55743, 0.09897], [0.70307, 0.10923, 0.23437], [0.971, 0.3426, 0.8002], [0.36233, 0.32407, 0.53313], [0.66667, 0.33333, 0.66667], [0.65677, 0.00633, 0.56427], [0.0099, 0.327, 0.1024], [0.29693, 0.89077, 0.76563], [0.36973, 0.44257, 0.90103], [0.63767, 0.67593, 0.46687], [0.029, 0.6574, 0.1998], [0.33333, 0.66667, 0.33333], [0.32343, 0.33967, 0.23093], [0.67657, 0.66033, 0.76907], [0.9636, 0.2241, 0.4323], [0.0364, 0.7759, 0.5677], [0.30433, 0.00927, 0.13353], [0.69567, 0.99073, 0.86647]]}, "structure_after_relaxing": {"cell_angstrom": [[6.6736, -0.0243, -0.0322], [1.6149, 6.9951, -0.0313], [2.4692, 1.7507, 8.094]], "symbols": ["Ni", "Cu", "Cu", "Sn", "Sn", "Sn", "Sn", "Ni", "Cu", "Cu", "Sn", "Sn", "Sn", "Sn", "Ni", "Ni", "Ni", "Sn", "Zn", "Sn", "Sn"], "fractional_positions": [[-0.00021, 0.00332, -0.00275], [0.98793, 0.66871, 0.90206], [0.33385, 0.98196, 0.44081], [0.61904, 0.55944, 0.10431], [0.70145, 0.11259, 0.22871], [0.96613, 0.347, 0.78916], [0.35472, 0.34056, 0.53143], [0.66441, 0.32635, 0.66403], [0.6514, 0.00582, 0.56225], [0.0135, 0.33218, 0.09837], [0.29073, 0.88497, 0.76622], [0.38328, 0.4454, 0.8977], [0.65077, 0.66552, 0.47166], [0.03781, 0.66644, 0.21114], [0.33893, 0.67638, 0.33853], [0.32013, 0.33199, 0.23121], [0.68182, 0.66968, 0.76971], [0.964, 0.21484, 0.43415], [0.03282, 0.77117, 0.57056], [0.30832, 0.00434, 0.12628], [0.69914, 0.99132, 0.86448]]}, "additives_sites": "One ordered arrangement, the lowest that the learned potential PET-MAD found on relaxing candidates. It also gave the starting volume.", "run_times": ["search of arrangements with the learned potential PET-MAD (21 atoms): 93 s on 16 vCPUs (AMD EPYC).", "r²SCAN relaxation of the cell (21 atoms): 1,827 s on 16 vCPUs (Intel Xeon).", "r²SCAN relaxation of the cell (21 atoms): 1,092 s on 60 vCPUs (Intel Xeon).", "r²SCAN bands in the DFT code (21 atoms): 137 s on 60 vCPUs (Intel Xeon)."]}